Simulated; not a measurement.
{"formula": "BaCu5In", "space_group": "I-4m2", "property": "electric field gradients and quadrupole couplings", "method": {"name": "r²SCAN", "program": "dft", "known_error": "In our tests on 74 crystals, 83 quadrupole couplings of various elements lay typically 10% from the measured ones, and within 25% four times in five, though small ones can be far off."}, "notes": ["The gradients are for atoms at rest. Vzz is the tensor's principal value of largest size. A coupling is the size of eQVzz/h, for the isotope's tabulated quadrupole moment Q (Stone, IAEA, INDC(NDS)-0833, 2021). A site's number counts its element's sites in the structure's order.", "Spin–orbit coupling is left out, which can move the gradients at and beside In. In our tests it moved some heavy elements' by next to nothing, and Bi's in Bi₂Se₃ by over half."], "caution": "Some of these results are doubtful; see the notes after them.", "structure": {"cell": {"a": 6.718, "c": 5.349}, "sites": [["Ba", "2a", 0, 0, 0], ["Cu", "2c", 0, 0.5, 0.25], ["Cu", "8g", 0.317, 0.317, 0], ["In", "2d", 0, 0.5, 0.75]], "relaxed_in": "r²SCAN", "starting_structure": "a guess, made by putting other elements into a structure that a learned potential had relaxed, and scaling its cell"}, "values": {"sites": {"Ba": {"Vzz_1e21_V_per_m2": -6.94, "asymmetry": 0.0, "isotope": "137Ba", "quadrupole_coupling_size_MHz": 39.6, "highest_NQR_line_MHz": 19.8}, "Cu1": {"Vzz_1e21_V_per_m2": 0.49, "asymmetry": 0.0, "Vzz_axis": "along c (towards a neighbouring In)", "isotope": "63Cu", "quadrupole_coupling_size_MHz": 2.63, "highest_NQR_line_MHz": 1.32}, "Cu2": {"Vzz_1e21_V_per_m2": -3.09, "asymmetry": 0.38, "Vzz_axis": "at right angles to c", "isotope": "63Cu", "quadrupole_coupling_size_MHz": 16.4, "highest_NQR_line_MHz": 8.42}, "In": {"Vzz_1e21_V_per_m2": -0.65, "asymmetry": 0.0, "isotope": "115In", "quadrupole_coupling_size_MHz": 12.1, "highest_NQR_line_MHz": 2.02}}}, "ground_state": {"method": "r²SCAN", "program": "dft", "energy_above_hull_meV_per_atom": 204, "magnetic_order": "none"}, "notes_on_the_results": {"notes": ["At Cu1, a coarser mesh of k-points changes the gradient by 11%.", "By Löwdin's projections, Cu1's d orbitals hold 9.79 electrons, and dxy + dx²−y² − (dxz + dyz)/2 − dz² is +0.03, with z along the axis of Vzz; Cu2's d orbitals hold 9.78 electrons, and dxy + dx²−y² − (dxz + dyz)/2 − dz² is +0.02, with z along the axis of Vzz. These counts move charge from anions to cations, so they compare only between sites with like neighbours, and to about 0.03 electron. A positive imbalance makes Vzz more positive, but uneven p orbitals, which aren't counted, often outweigh it.", "At Ba and In, a coarser mesh of k-points may change the gradient by up to a quarter, or by 0.04 × 10²¹ V/m² where it is small."]}, "run_times": {"this_property": ["r²SCAN single point with electric field gradients (7 atoms, 15×15×15 k-mesh): 26 s on 16 vCPUs (AMD EPYC).", "r²SCAN single point with electric field gradients (7 atoms, 1,536 k-points): 46 s on 4 vCPUs (AMD EPYC).", "r²SCAN single point (7 atoms, 9×9×9 k-mesh): 35 s on 4 vCPUs (AMD EPYC).", "Together these used 12 vCPU-minutes."]}}